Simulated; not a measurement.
{"series": "A film of a tetragonal (P4mm) perovskite-type crystal (001), 17 cation planes thick, ending in BO₂, at the polar bulk's lattice, on SrO-ended SrRuO₃(001) and under Ir(001)", "what_changes": "the film", "about": "These values are gathered from the members' own records, and the series may have further members that aren't given here. A pair of members is compared in the methods that have both. The methods disagree on it if two put it in opposite orders, each by more than any stated margin, and it's otherwise too close to tell if one is within that margin. Signs are counted likewise. A percentage is null where the mean size is within the margin. Agreement between methods doesn't show that they're right.", "quantities": [{"quantity": "the electron barrier at the top electrode, with the polarisation pointing away from it, with HSE06's band edges, in eV", "methods_and_checks": ["Each is a shorted, periodic stack at 0 K, relaxed in r²SCAN+rVV10 in VASP from one domain, with interfaces that the learned potential PET-MAD proposed. The other methods are single points on that structure. The electrodes are strained onto the film, by amounts and in cells that can differ between members. An alloy is one ordered arrangement. A stack with an electrode of pure Fe, Co or Ni has collinear spin, and any other has no spin, even if it's magnetic. A barrier is the distance from the Fermi level to the film's band edge, extrapolated to its outermost cations along the straight line of the electrostatic potential at its middle's atoms, whose slope is the field. In a polar (001) fluorite that line is fitted with a tail from each face, which falls to 31% a plane, so its field is the one that the middle would have without the faces' distortions. The values with HSE06's edges are r²SCAN+rVV10's, moved by HSE06's shift of the edge in the film's bulk, so for one bulk their changes are r²SCAN+rVV10's own. These ideal interfaces miss our marks against measured ones, which are rough, oxidised and full of defects. Our 52 barriers with HSE06's edges are a mean of 0.6 eV (28%) off, counting three that we couldn't calculate as wholly wrong, and their changes between electrodes 0.47 eV (94%), with 71% of signs right. In GaN the Fermi level always came out too near the valence band, by up to 1.2 eV. In our own tests, HSE06 in the whole stack differed from its edges alone by a mean of 0.15 eV, and by up to 0.7 (25%). An electrode twice as thick moved two stacks' barriers by up to 0.07 eV (3%), and Quantum ESPRESSO matched VASP's PBEsol barriers to a mean of 0.01 eV (under 1%). Faces of nearly the same energy can have very different barriers, and the search can miss a lower one. Between HfO₂, Hf₀.₅Zr₀.₅O₂ and ZrO₂ on one electrode, beyond the usual shift between those films, 30% of the barriers differed by over 0.25 eV (14% of their mean), and the worst by 2.5 eV, which can reverse the change on switching. So such a difference may come from the face that was found, and not from the film or electrode."], "members": [{"member": "BaTiO₃", "note": "Its cell has 16 Å², with an electrode strained by up to 3%. Polarised upwards: Its polarisation reversed. It has doubts on spin and carriers that may spill into the film in r²SCAN+rVV10.", "HSE06's edges on r²SCAN+rVV10's line-up": 0.83}, {"member": "PbTiO₃", "note": "Its cell has 15 Å², with an electrode strained by up to 1%. Polarised upwards: Its polarisation reversed. The film is reconstructed at both faces, which can move a barrier by several tenths of an eV. It has doubts on the k-mesh. ", "HSE06's edges on r²SCAN+rVV10's line-up": 1.07}]}, {"quantity": "the electron barrier at the top electrode, with the polarisation pointing away from it, in eV", "methods_and_checks": ["Each is a shorted, periodic stack at 0 K, relaxed in r²SCAN+rVV10 in VASP from one domain, with interfaces that the learned potential PET-MAD proposed. The other methods are single points on that structure. The electrodes are strained onto the film, by amounts and in cells that can differ between members. An alloy is one ordered arrangement. A stack with an electrode of pure Fe, Co or Ni has collinear spin, and any other has no spin, even if it's magnetic. A barrier is the distance from the Fermi level to the film's band edge, extrapolated to its outermost cations along the straight line of the electrostatic potential at its middle's atoms, whose slope is the field. In a polar (001) fluorite that line is fitted with a tail from each face, which falls to 31% a plane, so its field is the one that the middle would have without the faces' distortions. These ideal interfaces miss our marks against measured ones, which are rough, oxidised and full of defects. Our 52 barriers with HSE06's edges are a mean of 0.6 eV (28%) off, counting three that we couldn't calculate as wholly wrong, and their changes between electrodes 0.47 eV (94%), with 71% of signs right. In GaN the Fermi level always came out too near the valence band, by up to 1.2 eV. In our own tests, HSE06 in the whole stack differed from its edges alone by a mean of 0.15 eV, and by up to 0.7 (25%). An electrode twice as thick moved two stacks' barriers by up to 0.07 eV (3%), and Quantum ESPRESSO matched VASP's PBEsol barriers to a mean of 0.01 eV (under 1%). Faces of nearly the same energy can have very different barriers, and the search can miss a lower one. Between HfO₂, Hf₀.₅Zr₀.₅O₂ and ZrO₂ on one electrode, beyond the usual shift between those films, 30% of the barriers differed by over 0.25 eV (14% of their mean), and the worst by 2.5 eV, which can reverse the change on switching. So such a difference may come from the face that was found, and not from the film or electrode."], "members": [{"member": "BaTiO₃", "note": "Its cell has 16 Å², with an electrode strained by up to 3%. Polarised upwards: Its polarisation reversed. It has doubts on spin and carriers that may spill into the film in r²SCAN+rVV10.", "r²SCAN+rVV10": 0.44, "PBEsol": 0.31, "LDA": 0.28, "RPBE": 0.34, "TASK": 0.57}, {"member": "PbTiO₃", "note": "Its cell has 15 Å², with an electrode strained by up to 1%. Polarised upwards: Its polarisation reversed. The film is reconstructed at both faces, which can move a barrier by several tenths of an eV. It has doubts on the k-mesh. ", "r²SCAN+rVV10": 0.55, "PBEsol": 0.39, "LDA": 0.35, "RPBE": 0.43, "TASK": 0.71}], "agreement": {"margin": 0.05, "all methods": {"on_each_member's_sign": {"agree": 2, "disagree": 0}, "on_each_pair's_order": {"agree": 1, "disagree": 0}}, "PBEsol against r²SCAN+rVV10": {"on_each_member's_sign": {"agree": 2, "disagree": 0}, "on_each_pair's_order": {"agree": 1, "disagree": 0}, "mean_difference": -0.145, "mean_absolute_difference_as_percent_of_the_mean_size": 29.3, "mean_absolute_difference_in_changes_between_members_as_percent_of_their_mean_size": 27.3}, "LDA against r²SCAN+rVV10": {"on_each_member's_sign": {"agree": 2, "disagree": 0}, "on_each_pair's_order": {"agree": 1, "disagree": 0}, "mean_difference": -0.18, "mean_absolute_difference_as_percent_of_the_mean_size": 36.4, "mean_absolute_difference_in_changes_between_members_as_percent_of_their_mean_size": 36.4}, "RPBE against r²SCAN+rVV10": {"on_each_member's_sign": {"agree": 2, "disagree": 0}, "on_each_pair's_order": {"agree": 1, "disagree": 0}, "mean_difference": -0.11, "mean_absolute_difference_as_percent_of_the_mean_size": 22.2, "mean_absolute_difference_in_changes_between_members_as_percent_of_their_mean_size": 18.2}, "TASK against r²SCAN+rVV10": {"on_each_member's_sign": {"agree": 2, "disagree": 0}, "on_each_pair's_order": {"agree": 1, "disagree": 0}, "mean_difference": 0.145, "mean_absolute_difference_as_percent_of_the_mean_size": 29.3, "mean_absolute_difference_in_changes_between_members_as_percent_of_their_mean_size": 27.3}}}, {"quantity": "the upward polarisation in the film's middle, as a share of the bulk's at the same strain, after relaxing from the upward state", "methods_and_checks": ["Each is a shorted, periodic stack at 0 K, relaxed in r²SCAN+rVV10 in VASP from one domain, with interfaces that the learned potential PET-MAD proposed. The other methods are single points on that structure. The electrodes are strained onto the film, by amounts and in cells that can differ between members. An alloy is one ordered arrangement. A stack with an electrode of pure Fe, Co or Ni has collinear spin, and any other has no spin, even if it's magnetic. The barriers' changes on switching also miss our mark. Eight are a mean of 0.7 eV (130%) from measured ones, which is worse than guessing no change. SrRuO₃'s screening length on BaTiO₃ is 2.1 and 3.4 times two measured ones. An electrode twice as thick moved two stacks' changes by 0.05 eV (14 and 10%). Faces of nearly the same energy can have very different barriers, and the search can miss a lower one. Between HfO₂, Hf₀.₅Zr₀.₅O₂ and ZrO₂ on one electrode, beyond the usual shift between those films, 30% of the barriers differed by over 0.25 eV (14% of their mean), and the worst by 2.5 eV, which can reverse the change on switching. So such a difference may come from the face that was found, and not from the film or electrode."], "members": [{"member": "BaTiO₃", "note": "Its cell has 16 Å², with an electrode strained by up to 3%. Polarised upwards: Its polarisation reversed. It has doubts on spin and carriers that may spill into the film in r²SCAN+rVV10.", "r²SCAN+rVV10": -0.91}, {"member": "PbTiO₃", "note": "Its cell has 15 Å², with an electrode strained by up to 1%. Polarised upwards: Its polarisation reversed. The film is reconstructed at both faces, which can move a barrier by several tenths of an eV. It has doubts on the k-mesh. ", "r²SCAN+rVV10": -0.84}]}, {"quantity": "the downward polarisation in the film's middle, as a share of the bulk's at the same strain, after relaxing from the downward state", "methods_and_checks": ["Each is a shorted, periodic stack at 0 K, relaxed in r²SCAN+rVV10 in VASP from one domain, with interfaces that the learned potential PET-MAD proposed. The other methods are single points on that structure. The electrodes are strained onto the film, by amounts and in cells that can differ between members. An alloy is one ordered arrangement. A stack with an electrode of pure Fe, Co or Ni has collinear spin, and any other has no spin, even if it's magnetic. The barriers' changes on switching also miss our mark. Eight are a mean of 0.7 eV (130%) from measured ones, which is worse than guessing no change. SrRuO₃'s screening length on BaTiO₃ is 2.1 and 3.4 times two measured ones. An electrode twice as thick moved two stacks' changes by 0.05 eV (14 and 10%). Faces of nearly the same energy can have very different barriers, and the search can miss a lower one. Between HfO₂, Hf₀.₅Zr₀.₅O₂ and ZrO₂ on one electrode, beyond the usual shift between those films, 30% of the barriers differed by over 0.25 eV (14% of their mean), and the worst by 2.5 eV, which can reverse the change on switching. So such a difference may come from the face that was found, and not from the film or electrode."], "members": [{"member": "BaTiO₃", "note": "Its cell has 16 Å², with an electrode strained by up to 3%. Polarised upwards: Its polarisation reversed. It has doubts on spin and carriers that may spill into the film in r²SCAN+rVV10.", "r²SCAN+rVV10": 0.91}, {"member": "PbTiO₃", "note": "Its cell has 15 Å², with an electrode strained by up to 1%. Polarised upwards: Its polarisation reversed. The film is reconstructed at both faces, which can move a barrier by several tenths of an eV. It has doubts on the k-mesh. ", "r²SCAN+rVV10": 0.85}]}]}